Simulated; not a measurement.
{"film": "amorphous In–Ga–Zn oxide (In:Ga:Zn = 4:1:1)", "defect": "an oxygen vacancy", "method": "Plane-wave PAW DFT in VASP 6.6.1, with the potentials In_d, Ga_d_GW, Zn, O and H, at 450 eV, in a periodic amorphous cell of about 72 metal atoms, made self-consistent at the one k-point (¼, ¼, ¼). Each run begins with a rough one in PBEsol, which in a charged cell gives a BRMIX warning, as it starts from neutral atoms. Every run is a single point at a structure that r²SCAN relaxed in our DFT code, in a cell that a learned potential had quenched. A defect's structure is a minimum from a search about one site. It needn't be the lowest there, nor its charge the stable one. The cell has one defect for about 100 O, and a uniform background cancels any charge. Its O are matched to the perfect film's by the least movement, which also names any vacant site, and a distance from the defect is from the nearest of that site and its H. r²SCAN and LAK are meta-GGAs, and HSE06 is a screened hybrid. A hyperfine coupling, as ESR or ENDOR sees it, is between the cell's one unpaired electron and a nucleus, with the atoms at rest, scalar relativity and no spin–orbit coupling. It has an isotropic (Fermi contact) part and a dipolar one, and its principal values include both. The core's polarisation is included for O, and left out for the metals. The nuclear g-factors are 5.586 for ¹H, −0.758 for ¹⁷O, 1.231 for ¹¹⁵In, 1.344 for ⁶⁹Ga and 0.350 for ⁶⁷Zn, from PySCF's table. An atom's spin is that within its own sphere, so the atoms' spins add up to less than one, and H's small sphere holds only about 37% of a neutral H atom's. The spread is the share of the atoms over which the spin lies, by the participation ratio of their spins' sizes. The pattern's standard deviation is that in field of all the ESR lines together, resolved splittings included, from the couplings of all the cell's In, Ga and H, taken as those isotopes, over all directions, at a g of 2 and in a much greater field. It isn't one line's width, and where one nucleus gives most of it, ESR may see separate lines. In, Ga and Zn count as bonded to O within 2.65, 2.35 and 2.5 Å, and to H within 2.45, 2.2 and 2.25, and H to O within 1.3.", "film's_making": "The film is modelled by 7 cubic, periodic and stoichiometric cells of 174 atoms, with no surface and no hydrogen of their own. A learned potential cooled each from a melt, at 10 K/ps from 1,900 to 700 K, at no pressure. 1 more of this film's cells was dropped for beginning to crystallise. r²SCAN relaxed the cells to zero pressure, though a cube keeps a shear stress of about 1 GPa, and aged them: it put a vacancy (neutral, and +2) or a proton at each O, or a hydride beside each metal atom, relaxed, undid that and relaxed again, and kept any form that was over 0.04 eV lower with no O–O or metal–metal bond. A wider search can still find lower ones. A sputtered or ALD film isn't made so, and its structure may differ.", "known_errors": "Such a form is almost never the stable one, and many sites have none. Of about 2,100, 99% lay over the mean of the two neighbouring charges in HSE06, and a neutral H atom by 1.7 to 3.2 eV. In eight small radicals in r²SCAN, each element's largest principal values were on average within 3% of those of PySCF with all electrons. In another, whose spin lies in a p orbital of O, r²SCAN's isotropic part there was 50% too large, and HSE06's 4%. At a Zn with spin in its d shell, the core's term that is left out can exceed the isotropic coupling. In six defects' cells in r²SCAN, four k-points moved the largest isotropic coupling by at most 3%, though in three the gap closed, so a larger cell, which wasn't tried, might not hold the electron so. LAK's and HSE06's values are at r²SCAN's structure, and would differ at their own. No second code has repeated a film.", "lab_check": "Against the largest principal values at ten nuclei, of interstitial Zn in ZnSe, H in CaF₂, muonium in MgO and the radicals ZnH, GaO and InO, HSE06's median miss was 5%, with eight within 30%, which passes our bars of 15% and three quarters. r²SCAN's was 5%, and LAK's 6%. But the only Ga and In among them, in GaO and InO, were 46 and 68% too small in HSE06, 30 and 44% in r²SCAN, and 10 and 12% in LAK. We found no measured coupling of a vacancy, or in a film.", "series": "Hyperfine couplings: oxygen vacancies in amorphous In–Ga–Zn oxide (In:Ga:Zn = 4:1:1)", "cell": {"name": "cell 2, site 167", "atoms_with_no_defect": "In48 Ga12 Zn12 O102", "side_Å": 13.23, "film's_density_g/cm³": 6.37}, "charge": "+1", "metals_about_the_vacant_site_in_the_perfect_film": "In2Ga", "atoms_within_4_Å_of_the_defect_or_described_below,_by_their_numbers_in_this_cell,_xyz_in_Å": "the vacant site: 0.00 0.00 0.00; In 5: -1.07 -1.28 -0.81; In 29: 1.31 1.12 -0.97; O 134: -2.27 -0.08 0.53; O 125: 0.60 -2.40 0.29; O 88: -0.71 2.55 0.29; Ga 56: -1.90 1.60 1.25; O 105: 2.73 0.46 0.64; In 21: 2.49 -1.60 1.13; O 89: 0.89 1.90 2.48; O 155: 0.12 2.11 -2.47; O 152: -2.41 -0.24 -2.30; O 94: 2.38 -0.09 -2.37; O 127: 1.60 -0.99 2.92; O 116: -0.21 -2.65 -2.37; O 117: 1.94 3.01 -0.50; O 145: -1.84 1.21 3.00; O 78: -2.72 -2.68 -0.98; In 4: 0.89 3.62 1.33; In 33: 1.70 -3.21 -1.59; In 42: 2.60 0.89 2.88; In 45: -0.31 -3.65 1.75; In 34: -0.97 -4.62 -1.81", "about_this_form": ["In r²SCAN this form's highest filled level lies over the conduction edge or within 0.6 eV of it, so in a larger cell the band may take its electrons."], "electrons": "one more than O²⁻, OH⁻, H⁻ and H₂ need", "energy_over_the_mean_of_the_two_neighbouring_charges'_forms_in_HSE06_in_dft,_which_is_positive_if_this_form_is_never_the_stable_one_eV": 0.7, "spin's_spread": {"r²SCAN": 0.07, "LAK": 0.063, "HSE06": 0.054}, "atom_with_the_most_spin_in_its_sphere": {"r²SCAN": "In 5", "LAK": "In 5", "HSE06": "In 5"}, "nuclei,_which_are_any_H_and_the_atoms_with_the_most_spin_or_contact_density": [{"nucleus": "¹¹⁵In of atom 5", "neighbours": "O at 2.16, 2.18, 2.25, 2.26 and 2.29 Å; nearest metal Ga at 3.03 Å", "from_the_defect_Å": 1.85, "in_the_perfect_film": "O at 2.12, 2.19, 2.20, 2.27, 2.31 and 2.31 Å; nearest metal Ga at 3.12 Å", "moved_from_there_Å": 0.4, "spin_in_s,_p_and_d": {"r²SCAN": "0.075 0.043 0.009", "LAK": "0.081 0.048 0.007", "HSE06": "0.089 0.045 0.010"}, "isotropic_coupling_MHz": {"r²SCAN": 2302, "LAK": 2258, "HSE06": 2510}, "principal_values_MHz": {"r²SCAN": [2249, 2256, 2402], "LAK": [2198, 2204, 2371], "HSE06": [2452, 2458, 2620]}}, {"nucleus": "¹¹⁵In of atom 29", "neighbours": "O at 2.05, 2.14, 2.16 and 2.25 Å; nearest metal In at 3.38 Å", "from_the_defect_Å": 1.98, "in_the_perfect_film": "O at 2.05, 2.07, 2.09, 2.21 and 2.31 Å; nearest metal Ga at 3.26 Å", "moved_from_there_Å": 0.13, "spin_in_s,_p_and_d": {"r²SCAN": "0.050 0.044 0.007", "LAK": "0.055 0.051 0.007", "HSE06": "0.059 0.046 0.008"}, "isotropic_coupling_MHz": {"r²SCAN": 1488, "LAK": 1488, "HSE06": 1617}, "principal_values_MHz": {"r²SCAN": [1437, 1438, 1587], "LAK": [1431, 1433, 1601], "HSE06": [1561, 1563, 1726]}}, {"nucleus": "¹⁷O of atom 155", "neighbours_(and_how_many_O_each_metal_has)": "In at 2.07 Å (6 O), In at 2.16 Å (4 O), In at 2.28 Å (6 O), In at 2.51 Å (6 O)", "from_the_defect_Å": 3.25, "in_the_perfect_film": "In at 2.08 Å (6 O), In at 2.21 Å (5 O), In at 2.26 Å (6 O), In at 2.52 Å (6 O)", "moved_from_there_Å": 0.04, "spin_in_s,_p_and_d": {"r²SCAN": "0.004 0.038 0.000", "LAK": "0.004 0.042 0.000", "HSE06": "0.004 0.038 0.000"}, "isotropic_coupling_MHz": {"r²SCAN": -35.5, "LAK": -37.3, "HSE06": -37.5}, "principal_values_MHz": {"r²SCAN": [-28.0, -28.2, -50.3], "LAK": [-29.6, -29.9, -52.4], "HSE06": [-29.9, -30.0, -52.6]}}, {"nucleus": "¹⁷O of atom 125", "neighbours_(and_how_many_O_each_metal_has)": "In at 2.13 Å (5 O), In at 2.22 Å (5 O), In at 2.29 Å (5 O), In at 2.32 Å (5 O)", "from_the_defect_Å": 2.49, "in_the_perfect_film": "In at 2.04 Å (5 O), In at 2.08 Å (5 O), In at 2.11 Å (5 O)", "moved_from_there_Å": 0.51, "spin_in_s,_p_and_d": {"r²SCAN": "0.007 0.034 0.000", "LAK": "0.007 0.038 0.000", "HSE06": "0.008 0.033 0.000"}, "isotropic_coupling_MHz": {"r²SCAN": -64.6, "LAK": -65.7, "HSE06": -69.7}, "principal_values_MHz": {"r²SCAN": [-58.0, -58.2, -77.4], "LAK": [-58.8, -59.0, -79.1], "HSE06": [-62.8, -63.0, -83.3]}}, {"nucleus": "¹¹⁵In of atom 45", "neighbours": "O at 2.07, 2.12, 2.13, 2.13 and 2.32 Å; nearest metal Zn at 3.10 Å", "from_the_defect_Å": 4.06, "in_the_perfect_film": "O at 2.04, 2.10, 2.13, 2.14 and 2.31 Å; nearest metal Zn at 3.09 Å", "moved_from_there_Å": 0.08, "spin_in_s,_p_and_d": {"r²SCAN": "0.004 0.002 0.001", "LAK": "0.004 0.002 0.001", "HSE06": "0.004 0.002 0.001"}, "isotropic_coupling_MHz": {"r²SCAN": 121, "LAK": 99, "HSE06": 109}, "principal_values_MHz": {"r²SCAN": [118, 119, 126], "LAK": [97, 97, 105], "HSE06": [106, 107, 115]}}, {"nucleus": "¹¹⁵In of atom 34", "neighbours": "O at 2.08, 2.19, 2.20, 2.21 and 2.25 Å; nearest metal Zn at 3.01 Å", "from_the_defect_Å": 5.06, "in_the_perfect_film": "O at 2.08, 2.18, 2.19, 2.19 and 2.21 Å; nearest metal Zn at 2.91 Å", "moved_from_there_Å": 0.08, "spin_in_s,_p_and_d": {"r²SCAN": "0.003 0.001 0.000", "LAK": "0.003 0.001 0.000", "HSE06": "0.003 0.001 0.000"}, "isotropic_coupling_MHz": {"r²SCAN": 94.0, "LAK": 71.6, "HSE06": 78.5}, "principal_values_MHz": {"r²SCAN": [92.9, 93.1, 96.0], "LAK": [70.4, 70.6, 73.8], "HSE06": [77.3, 77.5, 80.8]}}], "ESR_pattern's_standard_deviation_mT": {"whole": {"r²SCAN": 282.6, "LAK": 278.4, "HSE06": 307.3}, "without_the_nucleus_that_adds_most": {"r²SCAN": 154.9, "LAK": 154.1, "HSE06": 167.4}}, "run_times": ["r²SCAN single point with spin, and hyperfine couplings, in VASP (173 atoms): 1,771 s on 16 vCPUs (Intel Xeon).", "LAK single point with spin, and hyperfine couplings, in VASP (173 atoms): 2,717 s on 16 vCPUs (AMD EPYC).", "HSE06 single point with spin, and hyperfine couplings, in VASP (173 atoms): 5,454 s on 32 vCPUs (AMD EPYC)."]}